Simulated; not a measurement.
{"formula": "KMnF3", "space_group": "Pm-3m", "property": "band gap", "method": {"name": "HSE06, without phonons or spin–orbit coupling", "program": "dft", "known_error": "We have no test on such salts of divalent manganese, and in our tests on ten ionic halides without moments, to which it gave 4 to 6 eV, HSE06 was 1.1 to 2.6 eV narrower than the measured band gap."}, "notes": ["Whether the gap is direct is judged in the zone of the magnetic cell, which is twice as large as the crystal's primitive cell and folds its bands.", "Excitations within a partly filled d shell can absorb light far below this gap.", "The remaining notes are on the crystal's structure and ground state.", "r²SCAN+U can choose the wrong magnetic order, or give one to a crystal that really has none."], "values": {"band_gap_eV": 5.1, "gap_type": "indirect", "least_direct_gap_eV": 5.2, "sizes_of_the_largest_moments_within_atomic_spheres_μB": {"Mn": 4.24}}, "measured": ["Measured: ordered moment 5 μB (perovskite, for Mn).", "Measured: ordered moment 5.1 μB (perovskite, for Mn, neutron diffraction)."], "structure": {"cell": {"a": 4.197}, "sites": [["K", "1a", 0, 0, 0], ["Mn", "1b", 0.5, 0.5, 0.5], ["F", "3c", 0, 0.5, 0.5]], "relaxed_in": "r²SCAN+U (U = 1.7 eV on Mn)", "starting_structure": "a measured one from the Crystallography Open Database"}, "ground_state": {"method": "r²SCAN+U", "program": "dft", "energy_above_hull_meV_per_atom": 0, "band_gap_eV": 4.07, "magnetic_order": "antiferromagnetic"}, "run_times": {"this_property": ["HSE06 single point (10 atoms, 4×4×4 k-mesh, spin-polarised): 9 s on 16 vCPUs (AMD EPYC)."]}}